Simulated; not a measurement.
{"reaction": "Nb(NtBu)(OtBu)3 → Nb(NtBu)(OH)(OtBu)2 + Me2C=CH2", "what": "Loss of an alkene from OtBu in tris(tert-butoxo)(tert-butylimido)niobium, in the gas", "ligands": {"NtBu": "tert-butylimido", "OtBu": "tert-butoxo", "OH": "hydroxo"}, "about": "Each species is calculated as one uncharged molecule in vacuum, in its lowest form found, whatever its form in a real solid, liquid or vapour. Molecules are chosen to fill series, and some have never been made.", "series": ["Loss of an alkene from OtBu in M(NtBu)(OtBu)3, in the gas", "Loss of an alkene from X in Nb(NtBu)X3, in the gas"], "method": {"program": "The DFT code, in Gaussian basis sets, with all electrons and scalar relativity (X2C).", "structures": "Shapes, conformers and spins were searched with the learned potential OrbMol-v2. The lowest few of each spin were then relaxed in PBE0-D3(BJ), which also gave the harmonic vibrations. That used x2c-TZVPPall on C and H, and the energies' basis on other atoms.", "energies": "Single points on those structures, each with a search for lower electronic states, in x2c-TZVPPall (quadruple zeta from K on) with added diffuse functions, and with no counterpoise correction. Open shells are unrestricted, and so is a singlet where that lowers it. Each species has the spin that is lowest in ωB97M-V, which is the main method. ωB97M(2) is a double hybrid.", "thermal_terms": "An ideal gas at 1 bar, of rigid rotors with PBE0-D3(BJ)'s unscaled harmonic vibrations. The entropy of modes under about 100 cm⁻¹ is damped by Grimme's formula. Only one conformer counts, so entropies and free energies of floppy molecules are rough. All the methods share these terms, and the spin–orbit shift.", "charges_and_bond_orders": "Intrinsic charges and spin populations come from the DFT code's own form of intrinsic atomic orbitals, and bond orders are Wiberg–Mayer indices in similar orbitals.", "spin_orbit_coupling": "Its shift is that of self-consistent two-component PBE0, in a triple-zeta basis with spin–orbit core potentials on heavy atoms. A light degenerate radical has its first-order lowering instead, and a free F, Cl or Br atom has its hydride's shift plus that lowering (an atom's from the DFT code's built-in PBE atom)."}, "check_against_measurements": "This kind of step is unchecked, as the check had no such case. On 16 measured enthalpies of reductive elimination (of H2, CH4, SiH4 or a halogen, mostly from groups 13 and 14), ωB97M-V is off by a mean of 11 kJ/mol (3.7%), and passes the marks that were set beforehand.", "check_of_the_search": "Of 139 random reactions that were searched again, with 2.5 times the effort and other random starts, 0 of 263 species and 2 of 32 saddles came out over 4 kJ/mol lower. The largest fall in a barrier was 41 kJ/mol (13%). The reaction enthalpies moved by a mean of 0.1 kJ/mol (0.04%). That leaves out 1 whose repeat hadn't ended.", "products_less_reactants": {"enthalpy_at_298_K_kJ_per_mol": {"ωB97M-V": 78.2, "PBE0-D3(BJ)": 82.7, "r²SCAN-D4": 78.8, "ωB97M(2)": 82.4}, "agreement": "The 4 values agree on its sign. They span 5 kJ/mol, or 6% of ωB97M-V's.", "its_parts_kJ_per_mol": {"ωB97M-V electronic energy": 88.3, "spin–orbit shift": 0.0, "PBE0-D3(BJ) zero-point energy": -12.0, "heating to 298 K": 1.9}, "PBE0-D3(BJ)_entropy_at_298_K_J_per_mol_K": 202, "ωB97M-V_Gibbs_energy_at_1_bar_kJ_per_mol": {"298 K": 18, "500 K": -26, "700 K": -70}, "D3(BJ)_dispersion's_part_of_PBE0's_value_kJ_per_mol": 22.7}, "barrier": {"path": "One step, in the reactant's spin, in which a hydrogen moves from the alkyl group's second carbon to the ligand's donor atom, whose bond to that group breaks. No other mechanism was searched, and one may be faster.", "search": "It's the lowest found in 48 tries with the learned potential OrbMol-v2, refined in PBE0-D3(BJ). Only the potential's own saddle, which lies close by, was followed downhill to both sides.", "check_against_measurements": "This kind of step is unchecked, as the check had no such case. A check on 9 measured activation energies (of β-hydride elimination from alkyls of B, Al and Ga, and of the decay of SiH4, Si2H6 and GeH4) missed its marks, as only 5 gave a saddle in PBE0. With ωB97M-V added for such saddles, 9 of the same cases give one, and ωB97M-V is off by a mean of 10 kJ/mol (6.3%), and most on Si2H6, whose saddle lies under its products. Its changes between like molecules are 83% off, and too few are clear for a verdict.", "from_the_separate_reactants_to_the_saddle_without_tunnelling": {"enthalpy_at_298_K_kJ_per_mol": {"ωB97M-V": 242.4, "PBE0-D3(BJ)": 237.3, "r²SCAN-D4": 219.5, "ωB97M(2)": 243.8}, "agreement": "The 4 values agree on its sign. They span 24 kJ/mol, or 10% of ωB97M-V's.", "its_parts_kJ_per_mol": {"ωB97M-V electronic energy": 261.0, "spin–orbit shift": 0.0, "PBE0-D3(BJ) zero-point energy": -19.5, "heating to 298 K": 1.0}, "PBE0-D3(BJ)_entropy_at_298_K_J_per_mol_K": 17, "ωB97M-V_Gibbs_energy_at_1_bar_kJ_per_mol": {"298 K": 237, "500 K": 234, "700 K": 231}, "D3(BJ)_dispersion's_part_of_PBE0's_value_kJ_per_mol": -2.6}, "saddle_in_PBE0-D3(BJ)": {"imaginary_wavenumber_cm⁻¹": 1110, "breaking": [{"bond": "C–H", "length_Å": 1.206, "order": 0.57}, {"bond": "O–C", "length_Å": 2.303, "order": 0.17}], "forming": [{"bond": "O–H", "length_Å": 1.522, "order": 0.19}], "moving_hydrogen's_intrinsic_charge_e": 0.33, "centre's_intrinsic_charge_e": 1.54, "atoms_Å": "Nb 0.000 0.000 0.000; C -3.962 -0.031 -1.049; C -2.714 0.725 -1.507; C -2.417 0.389 -2.970; C -2.954 2.229 -1.370; N -1.598 0.347 -0.696; H -3.811 -1.109 -1.141; H -4.172 0.192 -0.001; H -4.835 0.247 -1.645; H -2.241 -0.683 -3.081; H -1.522 0.921 -3.297; H -3.249 0.672 -3.620; H -3.171 2.483 -0.332; H -3.796 2.550 -1.988; H -2.064 2.780 -1.678; C 2.930 -1.905 -1.572; C 2.350 -1.049 -2.619; C 1.118 -1.504 -3.292; C 3.030 0.099 -3.091; O 1.323 0.432 -1.186; H 2.161 -2.258 -0.881; H 3.350 -2.782 -2.084; H 3.733 -1.405 -1.034; H 0.456 -2.036 -2.612; H 1.432 -2.198 -4.082; H 0.590 -0.677 -3.761; H 4.075 0.201 -2.820; H 2.749 0.472 -4.070; H 2.364 0.677 -2.269; C -1.374 -3.416 -0.776; C -0.699 -3.000 0.523; C 0.147 -4.138 1.075; C -1.744 -2.571 1.546; O 0.174 -1.917 0.263; H -2.098 -4.216 -0.608; H -1.895 -2.559 -1.208; H -0.632 -3.775 -1.493; H 0.647 -3.822 1.992; H 0.910 -4.429 0.350; H -0.468 -5.013 1.297; H -1.254 -2.241 2.464; H -2.335 -1.743 1.150; H -2.418 -3.394 1.790; C -0.532 3.200 1.819; C -0.456 1.846 2.512; C -1.854 1.325 2.816; C 0.368 1.943 3.787; O 0.205 0.938 1.656; H 0.472 3.551 1.574; H -1.103 3.113 0.893; H -1.015 3.943 2.457; H -2.398 2.016 3.463; H -1.795 0.356 3.317; H -2.412 1.198 1.887; H -0.089 2.635 4.498; H 1.375 2.295 3.557; H 0.447 0.962 4.258"}}, "rates": {"method": "Transition-state theory for this one path, with no tunnelling or recrossing. It's capped where the step or its reverse would outrun the collisions of hard spheres 5 Å across. It's the forward rate alone, in the high-pressure limit, so a small molecule at a reactor's pressure can be far slower, and a surface far faster. The rates aren't checked against measurements, and an error of 10 kJ/mol changes one 8-fold at 300 °C. The methods share their entropies, whose error can be tenfold too, and isn't in the spread.", "200 °C": {"log10_of_the_rate_per_s": {"ωB97M-V": -12.9, "PBE0-D3(BJ)": -12.4, "r²SCAN-D4": -10.4, "ωB97M(2)": -13.1}, "spread_across_methods_in_powers_of_ten": 2.7, "in_ωB97M-V": {"set_by": "the saddle", "ΔH_kJ_per_mol": 243, "log10_of_the_prefactor_of_exp(−ΔH/RT)_per_s": 13.9}}, "300 °C": {"log10_of_the_rate_per_s": {"ωB97M-V": -8.2, "PBE0-D3(BJ)": -7.7, "r²SCAN-D4": -6.1, "ωB97M(2)": -8.3}, "spread_across_methods_in_powers_of_ten": 2.2, "in_ωB97M-V": {"set_by": "the saddle", "ΔH_kJ_per_mol": 243, "log10_of_the_prefactor_of_exp(−ΔH/RT)_per_s": 14.0}}, "400 °C": {"log10_of_the_rate_per_s": {"ωB97M-V": -4.8, "PBE0-D3(BJ)": -4.4, "r²SCAN-D4": -3.0, "ωB97M(2)": -4.9}, "spread_across_methods_in_powers_of_ten": 1.9, "in_ωB97M-V": {"set_by": "the saddle", "ΔH_kJ_per_mol": 243, "log10_of_the_prefactor_of_exp(−ΔH/RT)_per_s": 14.0}}}, "species": [{"species": "Nb(NtBu)(OtBu)3", "name": "tris(tert-butoxo)(tert-butylimido)niobium", "formula": "C16H36NNbO3", "spin": "singlet", "starts_relaxed": {"by the learned potential": 48, "by DFT, until clearly higher": 2}, "in_PBE0-D3(BJ)": {"bonds_to_the_centre": [{"ligand": "NtBu", "count": 1, "distances_Å": {"Nb–N": 1.759}, "bond_order": 1.98, "relaxed_force_constant_N_per_m": 696, "ligand's_intrinsic_charge_e": -0.45}, {"ligand": "OtBu", "count": 3, "distances_Å": {"Nb–O": 1.895}, "bond_order": 0.91, "relaxed_force_constant_N_per_m": 361, "ligand's_intrinsic_charge_e": -0.38}], "angles_degrees": {"N–Nb–O": [110], "O–Nb–O": [109]}, "centre's_charge_e": {"intrinsic": 1.57, "Bader": 2.61}, "dipole_moment_D": 1.4, "highest_filled_level_eV": -6.91, "orbital_gap_eV": 6.62, "zero_point_energy_kJ_per_mol": 1323.0, "entropy_at_298_K_J_per_mol_K": 754, "strongest_harmonic_infrared_bands_[cm⁻¹,km/mol]": [[1023, 1015], [1213, 508], [1326, 194], [3047, 180], [3136, 436]], "atoms_Å": "Nb 0.000 0.000 0.000; C -3.881 0.815 -0.251; C -2.807 0.734 -1.336; C -3.185 -0.346 -2.349; C -2.694 2.084 -2.045; N -1.546 0.404 -0.735; H -3.949 -0.130 0.290; H -3.643 1.603 0.465; H -4.857 1.034 -0.690; H -3.299 -1.312 -1.855; H -2.410 -0.441 -3.112; H -4.128 -0.099 -2.843; H -2.389 2.860 -1.342; H -3.653 2.371 -2.482; H -1.954 2.036 -2.844; C 1.352 2.576 -2.319; C 1.722 1.103 -2.407; C 3.218 0.935 -2.619; C 0.941 0.414 -3.516; O 1.407 0.486 -1.173; H 1.899 3.052 -1.503; H 1.592 3.097 -3.248; H 0.283 2.684 -2.128; H 3.768 1.403 -1.802; H 3.532 1.395 -3.559; H 3.478 -0.124 -2.646; H 1.162 0.861 -4.487; H 1.198 -0.646 -3.555; H -0.130 0.501 -3.328; C -0.698 -3.414 -1.301; C -0.608 -3.094 0.183; C 0.207 -4.149 0.914; C -1.995 -2.966 0.795; O 0.075 -1.864 0.335; H -1.207 -4.366 -1.467; H -1.251 -2.630 -1.822; H 0.302 -3.477 -1.733; H 0.296 -3.891 1.970; H 1.211 -4.209 0.490; H -0.265 -5.130 0.833; H -1.917 -2.714 1.855; H -2.553 -2.174 0.293; H -2.552 -3.899 0.701; C -0.913 3.048 1.821; C -0.458 1.797 2.555; C -1.646 1.057 3.153; C 0.558 2.144 3.633; O 0.190 0.937 1.636; H -0.055 3.558 1.379; H -1.604 2.780 1.020; H -1.416 3.740 2.499; H -2.169 1.680 3.882; H -1.308 0.148 3.653; H -2.350 0.779 2.367; H 0.119 2.807 4.381; H 1.421 2.641 3.189; H 0.902 1.236 4.131"}}, {"species": "Nb(NtBu)(OH)(OtBu)2", "name": "bis(tert-butoxo)(tert-butylimido)(hydroxo)niobium", "formula": "C12H28NNbO3", "spin": "singlet", "starts_relaxed": {"by the learned potential": 48, "by DFT, until clearly higher": 2}, "in_PBE0-D3(BJ)": {"bonds_to_the_centre": [{"ligand": "NtBu", "count": 1, "distances_Å": {"Nb–N": 1.753}, "bond_order": 2.02, "relaxed_force_constant_N_per_m": 708, "ligand's_intrinsic_charge_e": -0.43}, {"ligand": "OH", "count": 1, "distances_Å": {"Nb–O": 1.922}, "bond_order": 0.89, "relaxed_force_constant_N_per_m": 340, "ligand's_intrinsic_charge_e": -0.42}, {"ligand": "OtBu", "count": 2, "distances_Å": {"Nb–O": 1.892}, "bond_order": 0.92, "relaxed_force_constant_N_per_m": 368, "ligand's_intrinsic_charge_e": -0.37}], "angles_degrees": {"N–Nb–O": [108, 110], "O–Nb–O": [109, 110]}, "centre's_charge_e": {"intrinsic": 1.58, "Bader": 2.62}, "dipole_moment_D": 2.14, "highest_filled_level_eV": -7.03, "orbital_gap_eV": 6.66, "zero_point_energy_kJ_per_mol": 1027.7, "entropy_at_298_K_J_per_mol_K": 667, "strongest_harmonic_infrared_bands_[cm⁻¹,km/mol]": [[1021, 528], [1212, 249], [1329, 239], [3047, 143], [3136, 303]], "atoms_Å": "Nb 0.000 0.000 0.000; C 1.936 1.642 -3.069; C 1.466 0.209 -2.823; C 0.467 -0.202 -3.905; C 2.667 -0.736 -2.845; N 0.821 0.126 -1.544; H 2.622 1.958 -2.282; H 1.088 2.328 -3.081; H 2.452 1.718 -4.029; H 0.129 -1.226 -3.738; H 0.924 -0.145 -4.895; H -0.405 0.453 -3.887; H 3.399 -0.441 -2.092; H 3.154 -0.717 -3.823; H 2.350 -1.758 -2.635; O -1.153 -1.537 -0.055; H -1.274 -2.137 -0.789; C 3.206 -1.564 1.099; C 2.663 -0.264 1.672; C 3.359 0.936 1.050; C 2.802 -0.242 3.186; O 1.278 -0.189 1.382; H 4.272 -1.670 1.313; H 2.680 -2.415 1.534; H 3.066 -1.586 0.018; H 3.211 0.935 -0.032; H 4.431 0.915 1.255; H 2.947 1.863 1.453; H 3.852 -0.301 3.479; H 2.379 0.679 3.591; H 2.270 -1.087 3.625; C -0.025 3.683 -0.162; C -1.308 2.865 -0.176; C -2.342 3.469 0.762; C -1.863 2.752 -1.588; O -1.018 1.565 0.307; H -0.205 4.701 -0.513; H 0.723 3.221 -0.808; H 0.376 3.733 0.852; H -3.244 2.855 0.772; H -2.611 4.478 0.445; H -1.946 3.516 1.777; H -2.774 2.152 -1.587; H -1.132 2.270 -2.239; H -2.096 3.737 -1.996"}}, {"species": "Me2C=CH2", "name": "isobutene", "formula": "C4H8", "smiles": "C=C(C)C", "spin": "singlet"}], "run_times": ["search over shapes, conformers and spins, with the learned potential OrbMol-v2, 3 runs (12 to 57 atoms): 18 to 543 s each on 4 vCPUs (AMD EPYC, Intel Xeon).", "PBE0-D3(BJ) relaxations and vibrations, in the DFT code (57 atoms): 631 s on 32 vCPUs (AMD EPYC).", "single points in four functionals, with PBE0's charges and bond orders, in the DFT code, 2 runs (57 atoms): 248 to 276 s each on 32 vCPUs (AMD EPYC).", "PBE0-D3(BJ) relaxations and vibrations, in the DFT code (45 atoms): 605 s on 16 vCPUs (AMD EPYC).", "single points in four functionals, with PBE0's charges and bond orders, in the DFT code (45 atoms): 364 s on 16 vCPUs (AMD EPYC).", "PBE0-D3(BJ) relaxations and vibrations, in the DFT code (12 atoms): 16 s on 4 vCPUs (AMD EPYC).", "single points in four functionals, with PBE0's charges and bond orders, in the DFT code (12 atoms): 53 s on 4 vCPUs (AMD EPYC).", "PBE0 single points without and with spin–orbit coupling, in the DFT code, 3 runs (45 to 57 atoms): 21 to 40 s each on 16 vCPUs (AMD EPYC).", "PBE0 single points without and with spin–orbit coupling, in the DFT code (12 atoms): 4 s on 4 vCPUs (AMD EPYC).", "search for the saddle point, with the learned potential OrbMol-v2 (57 atoms): 1,660 s on 4 vCPUs (Intel Xeon).", "PBE0-D3(BJ) saddle search and vibrations, in the DFT code (57 atoms): 529 s on 32 vCPUs (AMD EPYC)."]}